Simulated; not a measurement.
{"formula": "KNaCo2Br8", "space_group": "P1", "property": "band gap", "method": {"name": "HSE06, without phonons or spin–orbit coupling", "program": "dft", "known_error": "In our tests on 44 magnetic insulators of 3d metals, HSE06 missed the measured gap, mostly an edge of absorption, by 0.7 eV on average, and was usually too wide."}, "notes": ["Whether the gap is direct is judged in the zone of the magnetic cell, which is twice as large as the crystal's primitive cell and folds its bands.", "The remaining notes are on the crystal's structure and ground state.", "r²SCAN+U+rVV10 can choose the wrong magnetic order, or give one to a crystal that really has none.", "With a U, an order of the d orbitals can distort a crystal far more than it really does."], "values": {"band_gap_eV": 2.09, "gap_type": "direct", "least_direct_gap_eV": 2.09, "sizes_of_the_largest_moments_within_atomic_spheres_μB": {"Co": 2.87, "Br": 0.17}}, "structure": {"cell": {"a": 6.621, "b": 6.721, "c": 10.066, "alpha": 90.93, "beta": 107.74, "gamma": 118.82}, "sites": [["K", "1a", 0, 0, 0], ["Na", "1a", 0.0168, 0.5073, 0.4998], ["Co", "1a", 0.5175, 0.7742, 0.2391], ["Co", "1a", 0.5203, 0.2763, 0.7579], ["Br", "1a", 0.1259, 0.2226, 0.6967], ["Br", "1a", 0.2475, 0.4501, 0.3064], ["Br", "1a", 0.37, 0.7246, 0.9936], ["Br", "1a", 0.48, 0.9331, 0.6693], ["Br", "1a", 0.5389, 0.1165, 0.3136], ["Br", "1a", 0.713, 0.3788, 0.0023], ["Br", "1a", 0.7749, 0.591, 0.6766], ["Br", "1a", 0.9101, 0.8234, 0.3275]], "relaxed_in": "r²SCAN+U+rVV10 (U = 2.3 eV on Co)", "starting_structure": "a calculated one from the Alexandria database"}, "ground_state": {"method": "r²SCAN+U+rVV10", "program": "dft", "energy_above_hull_meV_per_atom": 146, "band_gap_eV": 1.06, "magnetic_order": "antiferromagnetic"}, "notes_on_the_results": {"notes": ["The remaining notes are on the crystal's structure and ground state.", "The crystal's relaxation began in space group R-3 with 12 atoms in the primitive cell, and didn't keep that symmetry."]}, "run_times": {"this_property": ["HSE06 single point with band energies (24 atoms, 12 k-points, bands at 5 k-points, spin-polarised): 48 s on 32 vCPUs (AMD EPYC)."]}}